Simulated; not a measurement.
{"formula": "CuCo5Se8", "space_group": "F-43m", "property": "electric field gradients and quadrupole couplings", "method": {"name": "r²SCAN", "program": "dft", "known_error": "In our tests on 74 crystals, none a known magnet or with a U, 83 quadrupole couplings lay typically 10% from the measured ones, but small ones can be far off, and in four salts with nearly degenerate d orbitals Fe's Mössbauer splittings were mostly 1.6 to 3 times too large."}, "notes": ["The gradients are for atoms at rest. Vzz is the tensor's principal value of largest size. A coupling is the size of eQVzz/h, for the isotope's tabulated quadrupole moment Q (Stone, IAEA, INDC(NDS)-0833, 2021). A site's number counts its element's sites in the structure's order.", "The gradients are those of the magnetic state, whose order, uneven filling of the orbitals or slight distortion can give a site a gradient or an asymmetry that the structure's symmetry forbids. Where it makes a site's atoms differ, the largest is given. An NQR line leaves out the hyperfine field of that order, which would split it.", "The remaining notes are on the crystal's structure and ground state.", "Without a U, r²SCAN can turn an insulating sulfide or selenide with moments into a metal, as r²SCAN did GaV₄S₈ in our tests, though most such metals had no gap in HSE06 either.", "r²SCAN can give a metal moments that are too large, or that the real one lacks, and can choose the wrong order."], "caution": "Some of these results are doubtful; see the notes after them.", "values": {"sites": {"Cu": {"Vzz_1e21_V_per_m2": 0.0}, "Co1": {"Vzz_1e21_V_per_m2": 0.0}, "Co2": {"Vzz_1e21_V_per_m2": -2.2, "asymmetry": 0.0, "Vzz_axis": "along ⟨111⟩", "isotope": "59Co", "quadrupole_coupling_size_MHz": 22.4, "highest_NQR_line_MHz": 4.79}, "Se1": {"Vzz_1e21_V_per_m2": 1.79, "asymmetry": 0.0}, "Se2": {"Vzz_1e21_V_per_m2": 1.07, "asymmetry": 0.0}}}, "structure": {"cell": {"a": 9.963}, "sites": [["Cu", "4a", 0, 0, 0], ["Co", "4c", 0.25, 0.25, 0.25], ["Co", "16e", 0.6259, 0.6259, 0.6259], ["Se", "16e", 0.3861, 0.3861, 0.3861], ["Se", "16e", 0.8627, 0.8627, 0.8627]], "relaxed_in": "r²SCAN", "starting_structure": "a calculated one, made by putting other elements into a structure from the Materials Project or the Crystallography Open Database and relaxing it with the learned potential PET-OMat"}, "ground_state": {"method": "r²SCAN", "program": "dft", "energy_above_hull_meV_per_atom": 0, "magnetic_order": "ferromagnetic"}, "notes_on_the_results": {"notes": ["By Löwdin's projections, Co2's d orbitals hold 7.82 electrons, and dxy + dx²−y² − (dxz + dyz)/2 − dz² is −0.05, with z along the axis of Vzz. These counts move charge from anions to cations, so they compare only between sites with like neighbours, and to about 0.03 electron. A positive imbalance makes Vzz more positive, but uneven p orbitals, which aren't counted, often outweigh it.", "At Se1 and Se2, a coarser mesh of k-points may change the gradient by up to a quarter, or by 0.04 × 10²¹ V/m² where it is small.", "The remaining notes are on the crystal's structure and ground state.", "The Co ions lie on a symmetry axis and, by a rough count from the net moment, may have their d level partly filled. Uniform strains that split it led to no clearly lower state, but no run started from a Jahn–Teller distortion that alternates from ion to ion. So r²SCAN could have missed a gap that needs such a distortion, or an order of the orbitals or charges."]}, "run_times": {"this_property": ["r²SCAN single point with electric field gradients (14 atoms, 9×9×9 k-mesh, spin-polarised): 50 s on 16 vCPUs (AMD EPYC).", "r²SCAN single point with electric field gradients (14 atoms, 7×7×7 k-mesh, spin-polarised): 1.8 min on 4 vCPUs (AMD EPYC).", "r²SCAN single point (14 atoms, 8×8×8 k-mesh, spin-polarised): 61 s on 16 vCPUs (AMD EPYC).", "Together these used 37 vCPU-minutes."]}}